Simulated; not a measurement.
{"material": "amorphous Ga₀.₉Er₀.₁O₁.₀₉N₀.₂₇ on GaN", "family": "amorphous insulators on GaN and silicon carbide", "design": {"channel": "GaN", "host": "Ga", "guest": "Er", "share": 0.1, "nitrogen": 0.2}, "what": "one periodic stack of amorphous Ga₀.₉Er₀.₁O₁.₀₉N₀.₂₇ and GaN(0001), with two interfaces", "formula": "Er6Ga171H18N137O69", "method": "Quenched from the melt with the learned potential PET-MAD, and partly relaxed in r²SCAN (our DFT code) with the channel's inner planes held. The barriers use this stack's line-up, HSE06 edges for the channel, and dielectric-dependent PBE0 edges for the vibrating glass. The channel is two mirrored halves, whose backs are capped with hydrogen and face each other across a gap.", "check_against_measurements": {"summary": "Barriers for holes were compared with 18 photoemission values from three groups, mostly of simple oxides on GaN. A change of insulator within one group's values was 0.63 eV off, against 1.03 eV for predicting no change, but among the metal oxides alone it was hardly better than predicting no change. Barriers for electrons failed the same check (1.6 eV off, no better than no change), and oxynitrides, the interface's own dipole and the other properties are unchecked.", "properties": {"barrier for holes": {"bar": "missed, with an error in a change of 0.63 eV, where 0.5 was allowed and predicting no change gives 1.03", "least_change_taken_as_resolved": "0.65 eV"}}, "failed": {"barrier for electrons": "an error in a change of 1.63 eV, against a bar of 0.50 and 1.60 for predicting no change"}}, "known_limit": "Against 12 measured cases on GaN and SiC, ten of this method's conduction edges were within about 0.8 eV, as often high as low. MgO's was about 3 eV too low, and that of an oxide of Al and Ti 1.5 eV too high. So a change in the barrier for electrons between insulators was no better than predicting none. Where our DFT code holds a lanthanide's 4f shell in the core, it uses pslibrary's PAW files with an added f projector. That projector was set by agreement with VASP, so a repeat in VASP isn't wholly independent.", "caveats": ["The learned potential treated Er as Y. DFT has Er with its 4f shell in the core, so the edges leave out any 4f levels.", "By our own rule, a cell is partly crystallised if its cations' strongest Bragg peak is over half a perfect crystal's. Glassy ones have 0.15 to 0.4 of it, and some lie between.", "The hybrid's gaps of these glasses can miss those of real films by about 2 eV either way. Silica's is 9.9 eV against a measured 8.9 (Afanas'ev and Stesmans, 2000), and MgO's barriers on GaN are 2.3 eV for holes and 0.1 for electrons, against a measured 1.2 and 2.8 (Supardan and colleagues, 2019)."], "against_photoemission": "This very pair wasn't compared. In the check's Ga₂O₃ on GaN, the insulator's conduction edge over the channel's valence edge is 0.38 eV below one group's measured value, and the barrier for holes is within 0.1 eV of one group's measured value. Nitrogen moves the valence edge, and this design may miss by another amount.", "quench_ps": 13.8, "partly_crystallised": false, "strongest_bragg_peak_of_the_cations": 0.129, "barriers_ev": {"electrons": 0.464, "holes": 0.272}, "r2scan_gap_at_one_k_point_ev": 1.414, "largest_force_left_ev_angstrom": 0.083, "structure_from_learned_potential": {"lattice_angstrom": [[9.567, 5.524, 0.0], [-9.567, 5.524, 0.0], [0.0, 0.0, 48.157]], "sites_fractional": [["Ga", 0.998, 0.5003, 0.5842], ["Ga", 0.1665, 0.8261, 0.5827], ["Ga", 0.0017, 0.9963, 0.5857], ["Ga", 0.1613, 0.3288, 0.5832], ["Ga", 0.3315, 0.6656, 0.5798], ["Ga", 0.331, 0.1644, 0.5794], ["Ga", 0.5002, 0.499, 0.5808], ["Ga", 0.6608, 0.8306, 0.5842], ["Ga", 0.5027, 0.0043, 0.5807], ["Ga", 0.6701, 0.3355, 0.5822], ["Ga", 0.8319, 0.6687, 0.5812], ["Ga", 0.8357, 0.1683, 0.585], ["N", 0.1632, 0.6615, 0.5688], ["N", 0.3321, 0.9963, 0.5686], ["N", 0.162, 0.1629, 0.5692], ["N", 0.3313, 0.4968, 0.5689], ["N", 0.4992, 0.8344, 0.5687], ["N", 0.5012, 0.3321, 0.5686], ["N", 0.6637, 0.6681, 0.5688], ["N", 0.8337, 0.9987, 0.5724], ["N", 0.6719, 0.1696, 0.5693], ["N", 0.8341, 0.5015, 0.569], ["N", 0.0023, 0.8334, 0.5695], ["N", 0.9964, 0.3334, 0.5699], ["Ga", 0.1653, 0.6657, 0.5284], ["Ga", 0.3328, 0.9987, 0.5282], ["Ga", 0.1649, 0.1659, 0.5288], ["Ga", 0.3327, 0.4989, 0.5285], ["Ga", 0.5006, 0.8336, 0.5284], ["Ga", 0.5008, 0.3334, 0.5282], ["Ga", 0.6664, 0.6674, 0.5285], ["Ga", 0.8339, 0.0002, 0.5302], ["Ga", 0.6683, 0.1676, 0.5287], ["Ga", 0.834, 0.5003, 0.5287], ["Ga", 0.0007, 0.8342, 0.5291], ["Ga", 0.9992, 0.3335, 0.5293], ["N", 0.0, 0.5, 0.5154], ["N", 0.1667, 0.8333, 0.5154], ["N", 0.0, 0.0, 0.5154], ["N", 0.1667, 0.3333, 0.5154], ["N", 0.3333, 0.6667, 0.5154], ["N", 0.3333, 0.1667, 0.5154], ["N", 0.5, 0.5, 0.5154], ["N", 0.6667, 0.8333, 0.5154], ["N", 0.5, 0.0, 0.5154], ["N", 0.6667, 0.3333, 0.5154], ["N", 0.8333, 0.6667, 0.5154], ["N", 0.8333, 0.1667, 0.5154], ["Ga", 0.0, 0.5, 0.4748], ["Ga", 0.1667, 0.8333, 0.4748], ["Ga", 0.0, 0.0, 0.4748], ["Ga", 0.1667, 0.3333, 0.4748], ["Ga", 0.3333, 0.6667, 0.4748], ["Ga", 0.3333, 0.1667, 0.4748], ["Ga", 0.5, 0.5, 0.4748], ["Ga", 0.6667, 0.8333, 0.4748], ["Ga", 0.5, 0.0, 0.4748], ["Ga", 0.6667, 0.3333, 0.4748], ["Ga", 0.8333, 0.6667, 0.4748], ["Ga", 0.8333, 0.1667, 0.4748], ["N", 0.1667, 0.6667, 0.4615], ["N", 0.3333, 1.0, 0.4615], ["N", 0.1667, 0.1667, 0.4615], ["N", 0.3333, 0.5, 0.4615], ["N", 0.5, 0.8333, 0.4615], ["N", 0.5, 0.3333, 0.4615], ["N", 0.6667, 0.6667, 0.4615], ["N", 0.8333, 1.0, 0.4615], ["N", 0.6667, 0.1667, 0.4615], ["N", 0.8333, 0.5, 0.4615], ["N", 0.0, 0.8333, 0.4615], ["N", 1.0, 0.3333, 0.4615], ["Ga", 0.1667, 0.6667, 0.4208], ["Ga", 0.3333, 1.0, 0.4208], ["Ga", 0.1667, 0.1667, 0.4208], ["Ga", 0.3333, 0.5, 0.4208], ["Ga", 0.5, 0.8333, 0.4208], ["Ga", 0.5, 0.3333, 0.4208], ["Ga", 0.6667, 0.6667, 0.4208], ["Ga", 0.8333, 1.0, 0.4208], ["Ga", 0.6667, 0.1667, 0.4208], ["Ga", 0.8333, 0.5, 0.4208], ["Ga", 0.0, 0.8333, 0.4208], ["Ga", 1.0, 0.3333, 0.4208], ["N", 0.0, 0.5, 0.4075], ["N", 0.1667, 0.8333, 0.4075], ["N", 0.0, 0.0, 0.4075], ["N", 0.1667, 0.3333, 0.4075], ["N", 0.3333, 0.6667, 0.4075], ["N", 0.3333, 0.1667, 0.4075], ["N", 0.5, 0.5, 0.4075], ["N", 0.6667, 0.8333, 0.4075], ["N", 0.5, 0.0, 0.4075], ["N", 0.6667, 0.3333, 0.4075], ["N", 0.8333, 0.6667, 0.4075], ["N", 0.8333, 0.1667, 0.4075], ["Ga", 0.0, 0.5, 0.3669], ["Ga", 0.1667, 0.8333, 0.3669], ["Ga", 0.0, 0.0, 0.3669], ["Ga", 0.1667, 0.3333, 0.3669], ["Ga", 0.3333, 0.6667, 0.3669], ["Ga", 0.3333, 0.1667, 0.3669], ["Ga", 0.5, 0.5, 0.3669], ["Ga", 0.6667, 0.8333, 0.3669], ["Ga", 0.5, 0.0, 0.3669], ["Ga", 0.6667, 0.3333, 0.3669], ["Ga", 0.8333, 0.6667, 0.3669], ["Ga", 0.8333, 0.1667, 0.3669], ["N", 0.1667, 0.6667, 0.3536], ["N", 0.3333, 1.0, 0.3536], ["N", 0.1667, 0.1667, 0.3536], ["N", 0.3333, 0.5, 0.3536], ["N", 0.5, 0.8333, 0.3536], ["N", 0.5, 0.3333, 0.3536], ["N", 0.6667, 0.6667, 0.3536], ["N", 0.8333, 1.0, 0.3536], ["N", 0.6667, 0.1667, 0.3536], ["N", 0.8333, 0.5, 0.3536], ["N", 0.0, 0.8333, 0.3536], ["N", 1.0, 0.3333, 0.3536], ["H", 0.3333, 1.0, 0.3324], ["H", 0.1667, 0.1667, 0.3324], ["H", 0.3333, 0.5, 0.3324], ["H", 0.5, 0.8333, 0.3324], ["H", 0.6667, 0.6667, 0.3324], ["H", 0.6667, 0.1667, 0.3324], ["H", 0.8333, 0.5, 0.3324], ["H", 0.0, 0.8333, 0.3324], ["H", 1.0, 0.3333, 0.3324], ["Ga", 0.0074, 0.5008, 0.998], ["Ga", 0.1694, 0.8427, 0.9968], ["Ga", 0.9991, 0.9962, 0.9975], ["Ga", 0.1698, 0.3316, 0.002], ["Ga", 0.3364, 0.6681, 0.0025], ["Ga", 0.3407, 0.1672, 0.0008], ["Ga", 0.501, 0.4987, 0.0006], ["Ga", 0.6738, 0.8376, 0.0004], ["Ga", 0.5038, 0.9971, 0.0012], ["Ga", 0.6713, 0.3289, 0.0032], ["Ga", 0.8338, 0.6615, 0.0031], ["Ga", 0.838, 0.168, 0.0005], ["N", 0.1684, 0.673, 0.0115], ["N", 0.3374, 0.9997, 0.0132], ["N", 0.1682, 0.1616, 0.0122], ["N", 0.3369, 0.5003, 0.0143], ["N", 0.5048, 0.8324, 0.0141], ["N", 0.5045, 0.3349, 0.0142], ["N", 0.6662, 0.666, 0.0136], ["N", 0.8396, 0.0027, 0.0137], ["N", 0.6692, 0.1614, 0.0143], ["N", 0.8415, 0.498, 0.014], ["N", 0.0014, 0.8327, 0.0126], ["N", 0.0043, 0.3353, 0.0134], ["Ga", 0.1658, 0.6679, 0.0531], ["Ga", 0.3334, 0.9993, 0.0538], ["Ga", 0.1662, 0.165, 0.0535], ["Ga", 0.3342, 0.5001, 0.0546], ["Ga", 0.5012, 0.8335, 0.0544], ["Ga", 0.5002, 0.3336, 0.0545], ["Ga", 0.6659, 0.6666, 0.0542], ["Ga", 0.8347, 0.0004, 0.0539], ["Ga", 0.6671, 0.1653, 0.0546], ["Ga", 0.8354, 0.5, 0.0544], ["Ga", 0.0014, 0.8345, 0.0535], ["Ga", 0.0002, 0.334, 0.054], ["N", 0.0, 0.5, 0.0672], ["N", 0.1667, 0.8333, 0.0672], ["N", 0.0, 0.0, 0.0672], ["N", 0.1667, 0.3333, 0.0672], ["N", 0.3333, 0.6667, 0.0672], ["N", 0.3333, 0.1667, 0.0672], ["N", 0.5, 0.5, 0.0672], ["N", 0.6667, 0.8333, 0.0672], ["N", 0.5, 0.0, 0.0672], ["N", 0.6667, 0.3333, 0.0672], ["N", 0.8333, 0.6667, 0.0672], ["N", 0.8333, 0.1667, 0.0672], ["Ga", 0.0, 0.5, 0.1079], ["Ga", 0.1667, 0.8333, 0.1079], ["Ga", 0.0, 0.0, 0.1079], ["Ga", 0.1667, 0.3333, 0.1079], ["Ga", 0.3333, 0.6667, 0.1079], ["Ga", 0.3333, 0.1667, 0.1079], ["Ga", 0.5, 0.5, 0.1079], ["Ga", 0.6667, 0.8333, 0.1079], ["Ga", 0.5, 0.0, 0.1079], ["Ga", 0.6667, 0.3333, 0.1079], ["Ga", 0.8333, 0.6667, 0.1079], ["Ga", 0.8333, 0.1667, 0.1079], ["N", 0.1667, 0.6667, 0.1212], ["N", 0.3333, 1.0, 0.1212], ["N", 0.1667, 0.1667, 0.1212], ["N", 0.3333, 0.5, 0.1212], ["N", 0.5, 0.8333, 0.1212], ["N", 0.5, 0.3333, 0.1212], ["N", 0.6667, 0.6667, 0.1212], ["N", 0.8333, 1.0, 0.1212], ["N", 0.6667, 0.1667, 0.1212], ["N", 0.8333, 0.5, 0.1212], ["N", 0.0, 0.8333, 0.1212], ["N", 1.0, 0.3333, 0.1212], ["Ga", 0.1667, 0.6667, 0.1618], ["Ga", 0.3333, 1.0, 0.1618], ["Ga", 0.1667, 0.1667, 0.1618], ["Ga", 0.3333, 0.5, 0.1618], ["Ga", 0.5, 0.8333, 0.1618], ["Ga", 0.5, 0.3333, 0.1618], ["Ga", 0.6667, 0.6667, 0.1618], ["Ga", 0.8333, 1.0, 0.1618], ["Ga", 0.6667, 0.1667, 0.1618], ["Ga", 0.8333, 0.5, 0.1618], ["Ga", 0.0, 0.8333, 0.1618], ["Ga", 1.0, 0.3333, 0.1618], ["N", 0.0, 0.5, 0.1751], ["N", 0.1667, 0.8333, 0.1751], ["N", 0.0, 0.0, 0.1751], ["N", 0.1667, 0.3333, 0.1751], ["N", 0.3333, 0.6667, 0.1751], ["N", 0.3333, 0.1667, 0.1751], ["N", 0.5, 0.5, 0.1751], ["N", 0.6667, 0.8333, 0.1751], ["N", 0.5, 0.0, 0.1751], ["N", 0.6667, 0.3333, 0.1751], ["N", 0.8333, 0.6667, 0.1751], ["N", 0.8333, 0.1667, 0.1751], ["Ga", 0.0, 0.5, 0.2157], ["Ga", 0.1667, 0.8333, 0.2157], ["Ga", 0.0, 0.0, 0.2157], ["Ga", 0.1667, 0.3333, 0.2157], ["Ga", 0.3333, 0.6667, 0.2157], ["Ga", 0.3333, 0.1667, 0.2157], ["Ga", 0.5, 0.5, 0.2157], ["Ga", 0.6667, 0.8333, 0.2157], ["Ga", 0.5, 0.0, 0.2157], ["Ga", 0.6667, 0.3333, 0.2157], ["Ga", 0.8333, 0.6667, 0.2157], ["Ga", 0.8333, 0.1667, 0.2157], ["N", 0.1667, 0.6667, 0.229], ["N", 0.3333, 1.0, 0.229], ["N", 0.1667, 0.1667, 0.229], ["N", 0.3333, 0.5, 0.229], ["N", 0.5, 0.8333, 0.229], ["N", 0.5, 0.3333, 0.229], ["N", 0.6667, 0.6667, 0.229], ["N", 0.8333, 1.0, 0.229], ["N", 0.6667, 0.1667, 0.229], ["N", 0.8333, 0.5, 0.229], ["N", 0.0, 0.8333, 0.229], ["N", 1.0, 0.3333, 0.229], ["H", 0.3333, 1.0, 0.2502], ["H", 0.1667, 0.1667, 0.2502], ["H", 0.3333, 0.5, 0.2502], ["H", 0.5, 0.8333, 0.2502], ["H", 0.6667, 0.6667, 0.2502], ["H", 0.6667, 0.1667, 0.2502], ["H", 0.8333, 0.5, 0.2502], ["H", 0.0, 0.8333, 0.2502], ["H", 1.0, 0.3333, 0.2502], ["O", 0.052, 0.1788, 0.6792], ["Er", 0.1735, 0.3583, 0.8801], ["O", 0.2177, 0.2018, 0.9188], ["O", 0.4991, 0.4689, 0.9599], ["Ga", 0.5051, 0.8137, 0.9485], ["O", 0.5162, 0.5085, 0.8853], ["Ga", 0.2311, 0.1396, 0.832], ["N", 0.3036, 0.4497, 0.7182], ["N", 0.8909, 0.7114, 0.7996], ["Ga", 0.5518, 0.0319, 0.7475], ["Ga", 0.112, 0.6981, 0.7411], ["Ga", 0.4257, 0.6198, 0.8248], ["O", 0.6751, 0.0371, 0.7192], ["O", 0.3953, 0.0015, 0.7764], ["O", 0.019, 0.9776, 0.6241], ["N", 0.6676, 0.3383, 0.6225], ["Er", 0.7754, 0.7855, 0.6528], ["O", 0.6299, 0.1561, 0.6747], ["O", 0.6866, 0.329, 0.9656], ["Ga", 0.4949, 0.1299, 0.8504], ["N", 0.7413, 0.1874, 0.7665], ["Ga", 0.1917, 0.6375, 0.8499], ["O", 0.3433, 0.6686, 0.9637], ["Ga", 0.4825, 0.8411, 0.635], ["O", 0.4759, 0.4697, 0.6198], ["Ga", 0.9002, 0.8835, 0.8892], ["Ga", 0.5706, 0.9121, 0.6914], ["Ga", 0.1193, 0.0529, 0.6873], ["O", 0.8811, 0.0314, 0.9051], ["Ga", 0.1049, 0.1808, 0.7759], ["N", 0.0748, 0.0497, 0.8057], ["O", 0.3063, 0.5508, 0.6655], ["Ga", 0.9337, 0.7034, 0.6999], ["Ga", 0.7668, 0.0246, 0.7743], ["O", 0.1112, 0.1679, 0.855], ["Ga", 0.6857, 0.2743, 0.7936], ["O", 0.7575, 0.5643, 0.8564], ["O", 0.9856, 0.3223, 0.9029], ["O", 0.7024, 0.1284, 0.9084], ["O", 0.2984, 0.0325, 0.849], ["O", 0.7319, 0.9339, 0.6748], ["Ga", 0.33, 0.3188, 0.9452], ["Ga", 0.3282, 0.4919, 0.6318], ["N", 0.1222, 0.7303, 0.702], ["O", 0.629, 0.8126, 0.6225], ["O", 0.5012, 0.7507, 0.7143], ["O", 0.8611, 0.4067, 0.8109], ["O", 0.8097, 0.6615, 0.6187], ["Ga", 0.9675, 0.5936, 0.7978], ["N", 0.2979, 0.2363, 0.7661], ["O", 0.5881, 0.6149, 0.6765], ["Ga", 0.9949, 0.8825, 0.7824], ["Ga", 0.9622, 0.3262, 0.8238], ["Er", 0.8683, 0.0431, 0.7106], ["O", 0.0327, 0.4908, 0.9588], ["Ga", 0.2985, 0.9006, 0.6928], ["Ga", 0.4382, 0.3988, 0.7878], ["O", 0.9461, 0.8859, 0.6918], ["Ga", 0.2282, 0.9155, 0.8827], ["Ga", 0.7853, 0.699, 0.8306], ["Ga", 0.4302, 0.5915, 0.6937], ["O", 0.9935, 0.2715, 0.729], ["Ga", 0.1183, 0.0205, 0.9339], ["N", 0.4137, 0.0407, 0.721], ["Ga", 0.8507, 0.1608, 0.8856], ["O", 0.9892, 0.5282, 0.7616], ["O", 0.3659, 0.1791, 0.962], ["N", 0.5592, 0.367, 0.7199], ["O", 0.0352, 0.4063, 0.6732], ["Er", 0.8367, 0.3341, 0.9326], ["O", 0.2145, 0.129, 0.7191], ["O", 0.3515, 0.5137, 0.7939], ["O", 0.2322, 0.0022, 0.6693], ["O", 0.5829, 0.8946, 0.7658], ["O", 0.1539, 0.7347, 0.8742], ["O", 0.5046, 0.8039, 0.9101], ["O", 0.0754, 0.4418, 0.8497], ["Ga", 0.5477, 0.4364, 0.8497], ["O", 0.5449, 0.5438, 0.7599], ["O", 0.4429, 0.8002, 0.8136], ["O", 0.3362, 0.668, 0.6188], ["O", 0.1208, 0.8732, 0.7577], ["O", 0.5718, 0.2982, 0.8648], ["O", 0.1864, 0.827, 0.6211], ["O", 0.9878, 0.5236, 0.6229], ["Ga", 0.4877, 0.3133, 0.6327], ["O", 0.8009, 0.6346, 0.9652], ["Ga", 0.3587, 0.3206, 0.7289], ["O", 0.4871, 0.9688, 0.9624], ["O", 0.5371, 0.0151, 0.6188], ["O", 0.2015, 0.3547, 0.9642], ["Ga", 0.3658, 0.0183, 0.9448], ["O", 0.4807, 0.3096, 0.6702], ["O", 0.922, 0.0153, 0.7592], ["O", 0.8409, 0.1887, 0.6255], ["N", 0.9648, 0.9704, 0.9577], ["N", 0.3807, 0.0043, 0.9073], ["O", 0.1846, 0.9055, 0.9592], ["O", 0.8409, 0.6397, 0.7337], ["Er", 0.163, 0.633, 0.6555], ["Ga", 0.7127, 0.5688, 0.8928], ["Ga", 0.5283, 0.9792, 0.8981], ["O", 0.3362, 0.1538, 0.6181], ["O", 0.5868, 0.603, 0.8272], ["Ga", 0.6313, 0.4796, 0.6865], ["O", 0.7257, 0.4472, 0.9169], ["O", 0.2712, 0.7204, 0.7584], ["O", 0.0812, 0.9295, 0.8998], ["O", 0.8455, 0.1788, 0.9619], ["Ga", 0.5255, 0.203, 0.6974], ["N", 0.8154, 0.5792, 0.6721], ["Ga", 0.3099, 0.8205, 0.7912], ["Ga", 0.1263, 0.362, 0.7009], ["O", 0.5443, 0.9894, 0.8603], ["O", 0.3936, 0.3155, 0.8251], ["N", 0.4033, 0.8443, 0.6696], ["Ga", 0.4442, 0.6312, 0.8915], ["Ga", 0.939, 0.0431, 0.8328], ["Ga", 0.8381, 0.031, 0.9439], ["N", 0.1612, 0.3409, 0.6215], ["Ga", 0.9311, 0.3337, 0.758], ["Ga", 0.6603, 0.465, 0.9502], ["Ga", 0.8243, 0.5182, 0.6361], ["Ga", 0.8029, 0.7813, 0.9465], ["Ga", 0.672, 0.1785, 0.6383], ["O", 0.5884, 0.1292, 0.8178], ["O", 0.1546, 0.6879, 0.813], ["O", 0.7594, 0.9697, 0.8114], ["Ga", 0.6766, 0.4987, 0.7484], ["O", 0.8643, 0.8718, 0.8516], ["O", 0.8686, 0.1633, 0.8474], ["N", 0.7717, 0.7368, 0.9098], ["Ga", 0.1874, 0.9854, 0.6322], ["N", 0.3392, 0.5962, 0.8591], ["O", 0.6199, 0.3874, 0.7824], ["O", 0.0152, 0.2817, 0.7892], ["Er", 0.4382, 0.664, 0.7558], ["Ga", 0.1999, 0.5067, 0.9466], ["Ga", 0.0134, 0.2757, 0.6457], ["O", 0.2951, 0.5028, 0.9158], ["Ga", 0.5995, 0.9671, 0.8246], ["Ga", 0.2903, 0.0532, 0.7503], ["N", 0.682, 0.853, 0.9605]]}, "structure_after_r2scan": {"lattice_angstrom": [[9.567, 5.524, 0.0], [-9.567, 5.524, 0.0], [0.0, 0.0, 48.157]], "sites_fractional": [["Ga", 0.9966, 0.5026, 0.5845], ["Ga", 0.1651, 0.8276, 0.5829], ["Ga", 0.0006, 0.9979, 0.5854], ["Ga", 0.1601, 0.3302, 0.5832], ["Ga", 0.3302, 0.6673, 0.5799], ["Ga", 0.33, 0.1654, 0.5794], ["Ga", 0.4983, 0.5002, 0.5808], ["Ga", 0.6593, 0.8312, 0.5845], ["Ga", 0.5017, 0.0055, 0.5809], ["Ga", 0.6688, 0.3373, 0.5822], ["Ga", 0.8308, 0.671, 0.5817], ["Ga", 0.8337, 0.1697, 0.585], ["N", 0.162, 0.6631, 0.5688], ["N", 0.3313, 0.9974, 0.5686], ["N", 0.1616, 0.1647, 0.569], ["N", 0.3302, 0.4987, 0.5688], ["N", 0.4985, 0.8359, 0.5688], ["N", 0.4998, 0.3335, 0.5686], ["N", 0.6624, 0.6691, 0.5689], ["N", 0.8319, 0.9998, 0.5723], ["N", 0.6705, 0.1711, 0.5693], ["N", 0.833, 0.5037, 0.5691], ["N", 0.0013, 0.8345, 0.5694], ["N", 0.9949, 0.3351, 0.57], ["Ga", 0.165, 0.6659, 0.5286], ["Ga", 0.3328, 0.9988, 0.5284], ["Ga", 0.1648, 0.1661, 0.5288], ["Ga", 0.3325, 0.4991, 0.5285], ["Ga", 0.5007, 0.8338, 0.5285], ["Ga", 0.5007, 0.3336, 0.5282], ["Ga", 0.6664, 0.6675, 0.5287], ["Ga", 0.8336, 0.0002, 0.5303], ["Ga", 0.6683, 0.1678, 0.5288], ["Ga", 0.834, 0.5007, 0.5289], ["Ga", 0.0006, 0.8341, 0.5291], ["Ga", 0.9989, 0.3339, 0.5295], ["N", 0.0, 0.5, 0.5154], ["N", 0.1667, 0.8333, 0.5154], ["N", 0.0, 0.0, 0.5154], ["N", 0.1667, 0.3333, 0.5154], ["N", 0.3333, 0.6667, 0.5154], ["N", 0.3333, 0.1667, 0.5154], ["N", 0.5, 0.5, 0.5154], ["N", 0.6667, 0.8333, 0.5154], ["N", 0.5, 0.0, 0.5154], ["N", 0.6667, 0.3333, 0.5154], ["N", 0.8333, 0.6667, 0.5154], ["N", 0.8333, 0.1667, 0.5154], ["Ga", 0.0, 0.5, 0.4748], ["Ga", 0.1667, 0.8333, 0.4748], ["Ga", 0.0, 0.0, 0.4748], ["Ga", 0.1667, 0.3333, 0.4748], ["Ga", 0.3333, 0.6667, 0.4748], ["Ga", 0.3333, 0.1667, 0.4748], ["Ga", 0.5, 0.5, 0.4748], ["Ga", 0.6667, 0.8333, 0.4748], ["Ga", 0.5, 0.0, 0.4748], ["Ga", 0.6667, 0.3333, 0.4748], ["Ga", 0.8333, 0.6667, 0.4748], ["Ga", 0.8333, 0.1667, 0.4748], ["N", 0.1667, 0.6667, 0.4615], ["N", 0.3333, 1.0, 0.4615], ["N", 0.1667, 0.1667, 0.4615], ["N", 0.3333, 0.5, 0.4615], ["N", 0.5, 0.8333, 0.4615], ["N", 0.5, 0.3333, 0.4615], ["N", 0.6667, 0.6667, 0.4615], ["N", 0.8333, 1.0, 0.4615], ["N", 0.6667, 0.1667, 0.4615], ["N", 0.8333, 0.5, 0.4615], ["N", 0.0, 0.8333, 0.4615], ["N", 1.0, 0.3333, 0.4615], ["Ga", 0.1667, 0.6667, 0.4208], ["Ga", 0.3333, 1.0, 0.4208], ["Ga", 0.1667, 0.1667, 0.4208], ["Ga", 0.3333, 0.5, 0.4208], ["Ga", 0.5, 0.8333, 0.4208], ["Ga", 0.5, 0.3333, 0.4208], ["Ga", 0.6667, 0.6667, 0.4208], ["Ga", 0.8333, 1.0, 0.4208], ["Ga", 0.6667, 0.1667, 0.4208], ["Ga", 0.8333, 0.5, 0.4208], ["Ga", 0.0, 0.8333, 0.4208], ["Ga", 1.0, 0.3333, 0.4208], ["N", 0.0, 0.5, 0.4075], ["N", 0.1667, 0.8333, 0.4075], ["N", 0.0, 0.0, 0.4075], ["N", 0.1667, 0.3333, 0.4075], ["N", 0.3333, 0.6667, 0.4075], ["N", 0.3333, 0.1667, 0.4075], ["N", 0.5, 0.5, 0.4075], ["N", 0.6667, 0.8333, 0.4075], ["N", 0.5, 0.0, 0.4075], ["N", 0.6667, 0.3333, 0.4075], ["N", 0.8333, 0.6667, 0.4075], ["N", 0.8333, 0.1667, 0.4075], ["Ga", 0.0, 0.5, 0.3669], ["Ga", 0.1667, 0.8333, 0.3669], ["Ga", 0.0, 0.0, 0.3669], ["Ga", 0.1667, 0.3333, 0.3669], ["Ga", 0.3333, 0.6667, 0.3669], ["Ga", 0.3333, 0.1667, 0.3669], ["Ga", 0.5, 0.5, 0.3669], ["Ga", 0.6667, 0.8333, 0.3669], ["Ga", 0.5, 0.0, 0.3669], ["Ga", 0.6667, 0.3333, 0.3669], ["Ga", 0.8333, 0.6667, 0.3669], ["Ga", 0.8333, 0.1667, 0.3669], ["N", 0.1667, 0.6667, 0.3536], ["N", 0.3333, 1.0, 0.3536], ["N", 0.1667, 0.1667, 0.3536], ["N", 0.3333, 0.5, 0.3536], ["N", 0.5, 0.8333, 0.3536], ["N", 0.5, 0.3333, 0.3536], ["N", 0.6667, 0.6667, 0.3536], ["N", 0.8333, 1.0, 0.3536], ["N", 0.6667, 0.1667, 0.3536], ["N", 0.8333, 0.5, 0.3536], ["N", 0.0, 0.8333, 0.3536], ["N", 1.0, 0.3333, 0.3536], ["H", 0.3333, 1.0, 0.3324], ["H", 0.1667, 0.1667, 0.3324], ["H", 0.3333, 0.5, 0.3324], ["H", 0.5, 0.8333, 0.3324], ["H", 0.6667, 0.6667, 0.3324], ["H", 0.6667, 0.1667, 0.3324], ["H", 0.8333, 0.5, 0.3324], ["H", 0.0, 0.8333, 0.3324], ["H", 1.0, 0.3333, 0.3324], ["Ga", 0.0056, 0.501, 0.9982], ["Ga", 0.1679, 0.8357, 0.9983], ["Ga", 0.0013, 0.9991, 0.9959], ["Ga", 0.1684, 0.3328, 0.0014], ["Ga", 0.3358, 0.6681, 0.0025], ["Ga", 0.3356, 0.1646, 0.0001], ["Ga", 0.4996, 0.4982, 0.0002], ["Ga", 0.6721, 0.8381, 0.9999], ["Ga", 0.5005, 0.9979, 0.0002], ["Ga", 0.6695, 0.3293, 0.0027], ["Ga", 0.8338, 0.6639, 0.0026], ["Ga", 0.8366, 0.1691, 0.0006], ["N", 0.1672, 0.6682, 0.0129], ["N", 0.3361, 0.0005, 0.0135], ["N", 0.1666, 0.1634, 0.0122], ["N", 0.3363, 0.5, 0.0141], ["N", 0.5039, 0.8342, 0.0139], ["N", 0.5015, 0.333, 0.0136], ["N", 0.6646, 0.6661, 0.0134], ["N", 0.8397, 0.0031, 0.013], ["N", 0.6672, 0.1618, 0.014], ["N", 0.8397, 0.4992, 0.0137], ["N", 0.0002, 0.8347, 0.0125], ["N", 0.0032, 0.3355, 0.0134], ["Ga", 0.1657, 0.667, 0.0535], ["Ga", 0.3337, 0.9999, 0.0538], ["Ga", 0.1658, 0.165, 0.0533], ["Ga", 0.3341, 0.4999, 0.0544], ["Ga", 0.5012, 0.8341, 0.0542], ["Ga", 0.4996, 0.3331, 0.0541], ["Ga", 0.6657, 0.6667, 0.054], ["Ga", 0.835, 0.0005, 0.0534], ["Ga", 0.6665, 0.1651, 0.0543], ["Ga", 0.8353, 0.5001, 0.0542], ["Ga", 0.0009, 0.835, 0.0533], ["Ga", 0.0003, 0.3341, 0.0539], ["N", 0.0, 0.5, 0.0672], ["N", 0.1667, 0.8333, 0.0672], ["N", 0.0, 0.0, 0.0672], ["N", 0.1667, 0.3333, 0.0672], ["N", 0.3333, 0.6667, 0.0672], ["N", 0.3333, 0.1667, 0.0672], ["N", 0.5, 0.5, 0.0672], ["N", 0.6667, 0.8333, 0.0672], ["N", 0.5, 0.0, 0.0672], ["N", 0.6667, 0.3333, 0.0672], ["N", 0.8333, 0.6667, 0.0672], ["N", 0.8333, 0.1667, 0.0672], ["Ga", 0.0, 0.5, 0.1079], ["Ga", 0.1667, 0.8333, 0.1079], ["Ga", 0.0, 0.0, 0.1079], ["Ga", 0.1667, 0.3333, 0.1079], ["Ga", 0.3333, 0.6667, 0.1079], ["Ga", 0.3333, 0.1667, 0.1079], ["Ga", 0.5, 0.5, 0.1079], ["Ga", 0.6667, 0.8333, 0.1079], ["Ga", 0.5, 0.0, 0.1079], ["Ga", 0.6667, 0.3333, 0.1079], ["Ga", 0.8333, 0.6667, 0.1079], ["Ga", 0.8333, 0.1667, 0.1079], ["N", 0.1667, 0.6667, 0.1212], ["N", 0.3333, 1.0, 0.1212], ["N", 0.1667, 0.1667, 0.1212], ["N", 0.3333, 0.5, 0.1212], ["N", 0.5, 0.8333, 0.1212], ["N", 0.5, 0.3333, 0.1212], ["N", 0.6667, 0.6667, 0.1212], ["N", 0.8333, 1.0, 0.1212], ["N", 0.6667, 0.1667, 0.1212], ["N", 0.8333, 0.5, 0.1212], ["N", 0.0, 0.8333, 0.1212], ["N", 1.0, 0.3333, 0.1212], ["Ga", 0.1667, 0.6667, 0.1618], ["Ga", 0.3333, 1.0, 0.1618], ["Ga", 0.1667, 0.1667, 0.1618], ["Ga", 0.3333, 0.5, 0.1618], ["Ga", 0.5, 0.8333, 0.1618], ["Ga", 0.5, 0.3333, 0.1618], ["Ga", 0.6667, 0.6667, 0.1618], ["Ga", 0.8333, 1.0, 0.1618], ["Ga", 0.6667, 0.1667, 0.1618], ["Ga", 0.8333, 0.5, 0.1618], ["Ga", 0.0, 0.8333, 0.1618], ["Ga", 1.0, 0.3333, 0.1618], ["N", 0.0, 0.5, 0.1751], ["N", 0.1667, 0.8333, 0.1751], ["N", 0.0, 0.0, 0.1751], ["N", 0.1667, 0.3333, 0.1751], ["N", 0.3333, 0.6667, 0.1751], ["N", 0.3333, 0.1667, 0.1751], ["N", 0.5, 0.5, 0.1751], ["N", 0.6667, 0.8333, 0.1751], ["N", 0.5, 0.0, 0.1751], ["N", 0.6667, 0.3333, 0.1751], ["N", 0.8333, 0.6667, 0.1751], ["N", 0.8333, 0.1667, 0.1751], ["Ga", 0.0, 0.5, 0.2157], ["Ga", 0.1667, 0.8333, 0.2157], ["Ga", 0.0, 0.0, 0.2157], ["Ga", 0.1667, 0.3333, 0.2157], ["Ga", 0.3333, 0.6667, 0.2157], ["Ga", 0.3333, 0.1667, 0.2157], ["Ga", 0.5, 0.5, 0.2157], ["Ga", 0.6667, 0.8333, 0.2157], ["Ga", 0.5, 0.0, 0.2157], ["Ga", 0.6667, 0.3333, 0.2157], ["Ga", 0.8333, 0.6667, 0.2157], ["Ga", 0.8333, 0.1667, 0.2157], ["N", 0.1667, 0.6667, 0.229], ["N", 0.3333, 1.0, 0.229], ["N", 0.1667, 0.1667, 0.229], ["N", 0.3333, 0.5, 0.229], ["N", 0.5, 0.8333, 0.229], ["N", 0.5, 0.3333, 0.229], ["N", 0.6667, 0.6667, 0.229], ["N", 0.8333, 1.0, 0.229], ["N", 0.6667, 0.1667, 0.229], ["N", 0.8333, 0.5, 0.229], ["N", 0.0, 0.8333, 0.229], ["N", 1.0, 0.3333, 0.229], ["H", 0.3333, 1.0, 0.2502], ["H", 0.1667, 0.1667, 0.2502], ["H", 0.3333, 0.5, 0.2502], ["H", 0.5, 0.8333, 0.2502], ["H", 0.6667, 0.6667, 0.2502], ["H", 0.6667, 0.1667, 0.2502], ["H", 0.8333, 0.5, 0.2502], ["H", 0.0, 0.8333, 0.2502], ["H", 1.0, 0.3333, 0.2502], ["O", 0.0411, 0.1814, 0.6788], ["Er", 0.1704, 0.3784, 0.8785], ["O", 0.2227, 0.2423, 0.914], ["O", 0.4956, 0.4646, 0.9597], ["Ga", 0.4994, 0.8164, 0.9482], ["O", 0.506, 0.5202, 0.8851], ["Ga", 0.2206, 0.1502, 0.832], ["N", 0.2913, 0.4505, 0.7179], ["N", 0.8827, 0.7105, 0.7998], ["Ga", 0.5432, 0.039, 0.7469], ["Ga", 0.1066, 0.7014, 0.7407], ["Ga", 0.4189, 0.6331, 0.824], ["O", 0.6665, 0.0393, 0.7191], ["O", 0.3894, 0.0108, 0.7759], ["O", 0.0193, 0.9841, 0.6235], ["N", 0.6652, 0.3421, 0.6224], ["Er", 0.764, 0.7838, 0.6538], ["O", 0.6257, 0.1646, 0.6747], ["O", 0.6856, 0.334, 0.9652], ["Ga", 0.4851, 0.1401, 0.8506], ["N", 0.7277, 0.1938, 0.7659], ["Ga", 0.1822, 0.6481, 0.8487], ["O", 0.3432, 0.6661, 0.9639], ["Ga", 0.4791, 0.8433, 0.6355], ["O", 0.4718, 0.4711, 0.6196], ["Ga", 0.889, 0.8764, 0.8866], ["Ga", 0.5619, 0.9114, 0.6917], ["Ga", 0.1072, 0.0533, 0.6873], ["O", 0.8965, 0.0428, 0.9058], ["Ga", 0.089, 0.1799, 0.7746], ["N", 0.0643, 0.0542, 0.8054], ["O", 0.3008, 0.5562, 0.6653], ["Ga", 0.9245, 0.7052, 0.7], ["Ga", 0.7553, 0.032, 0.7734], ["O", 0.1001, 0.1814, 0.8542], ["Ga", 0.674, 0.2813, 0.793], ["O", 0.7437, 0.5656, 0.8561], ["O", 0.9823, 0.3303, 0.9029], ["O", 0.7046, 0.1242, 0.9103], ["O", 0.2886, 0.0417, 0.8484], ["O", 0.7229, 0.9346, 0.6747], ["Ga", 0.3262, 0.3161, 0.9452], ["Ga", 0.3251, 0.4952, 0.6321], ["N", 0.1142, 0.7333, 0.7017], ["O", 0.6253, 0.8124, 0.6227], ["O", 0.4936, 0.751, 0.7144], ["O", 0.8499, 0.41, 0.8106], ["O", 0.8087, 0.6682, 0.6191], ["Ga", 0.9605, 0.5942, 0.7973], ["N", 0.2856, 0.2405, 0.7659], ["O", 0.5784, 0.6173, 0.676], ["Ga", 0.0031, 0.8827, 0.7859], ["Ga", 0.951, 0.3299, 0.8235], ["Er", 0.86, 0.0512, 0.7101], ["O", 0.0261, 0.488, 0.9592], ["Ga", 0.2906, 0.9044, 0.6925], ["Ga", 0.4243, 0.4061, 0.787], ["O", 0.9347, 0.8873, 0.6913], ["Ga", 0.2201, 0.9238, 0.8816], ["Ga", 0.7735, 0.699, 0.8299], ["Ga", 0.4207, 0.5916, 0.694], ["O", 0.9753, 0.2791, 0.7269], ["Ga", 0.0807, 0.0703, 0.9234], ["N", 0.4046, 0.0451, 0.7206], ["Ga", 0.8524, 0.1677, 0.8861], ["O", 0.9834, 0.5322, 0.7612], ["O", 0.3362, 0.1635, 0.961], ["N", 0.5475, 0.3696, 0.7198], ["O", 0.0314, 0.4143, 0.6718], ["Er", 0.835, 0.3388, 0.9331], ["O", 0.2012, 0.1303, 0.7191], ["O", 0.3435, 0.5261, 0.7933], ["O", 0.2234, 0.0054, 0.6695], ["O", 0.5717, 0.8989, 0.7653], ["O", 0.1345, 0.7437, 0.8718], ["O", 0.505, 0.815, 0.9099], ["O", 0.0676, 0.4511, 0.8485], ["Ga", 0.5315, 0.4436, 0.8496], ["O", 0.5328, 0.5492, 0.759], ["O", 0.4372, 0.8143, 0.814], ["O", 0.3332, 0.6709, 0.6187], ["O", 0.1163, 0.8769, 0.7583], ["O", 0.5469, 0.3037, 0.8665], ["O", 0.1835, 0.8298, 0.6213], ["O", 0.9864, 0.5309, 0.6229], ["Ga", 0.4854, 0.3162, 0.6326], ["O", 0.8001, 0.642, 0.9647], ["Ga", 0.3469, 0.3228, 0.7286], ["O", 0.4796, 0.9696, 0.9615], ["O", 0.5363, 0.0174, 0.619], ["O", 0.1988, 0.3561, 0.9634], ["Ga", 0.3303, 0.9934, 0.9448], ["O", 0.4735, 0.3129, 0.6698], ["O", 0.9114, 0.0364, 0.7568], ["O", 0.8377, 0.193, 0.6252], ["N", 0.9667, 0.9852, 0.9556], ["N", 0.3673, 0.0038, 0.9075], ["O", 0.1737, 0.8606, 0.9614], ["O", 0.83, 0.6401, 0.7335], ["Er", 0.1599, 0.6375, 0.6553], ["Ga", 0.699, 0.5666, 0.8926], ["Ga", 0.5223, 0.9895, 0.899], ["O", 0.3359, 0.1553, 0.6179], ["O", 0.5772, 0.6117, 0.8269], ["Ga", 0.6221, 0.4827, 0.6865], ["O", 0.7234, 0.4498, 0.9163], ["O", 0.2681, 0.7286, 0.7576], ["O", 0.0762, 0.95, 0.8962], ["O", 0.8405, 0.1841, 0.9622], ["Ga", 0.5173, 0.207, 0.6972], ["N", 0.806, 0.5814, 0.6723], ["Ga", 0.3068, 0.8301, 0.7903], ["Ga", 0.1155, 0.3668, 0.7004], ["O", 0.537, 0.0024, 0.8611], ["O", 0.3805, 0.3259, 0.8247], ["N", 0.3961, 0.8475, 0.6696], ["Ga", 0.4349, 0.6437, 0.8907], ["Ga", 0.9274, 0.0501, 0.8321], ["Ga", 0.8188, 0.0307, 0.9442], ["N", 0.1591, 0.3436, 0.6215], ["Ga", 0.9188, 0.3364, 0.7574], ["Ga", 0.6626, 0.4718, 0.9498], ["Ga", 0.8208, 0.5224, 0.6365], ["Ga", 0.8113, 0.7917, 0.9454], ["Ga", 0.6685, 0.1822, 0.6385], ["O", 0.5798, 0.1415, 0.8184], ["O", 0.1488, 0.6968, 0.8117], ["O", 0.7513, 0.9838, 0.8109], ["Ga", 0.6644, 0.5029, 0.7481], ["O", 0.8501, 0.8753, 0.85], ["O", 0.8561, 0.1687, 0.8479], ["N", 0.7675, 0.7388, 0.9092], ["Ga", 0.1848, 0.989, 0.6323], ["N", 0.3314, 0.6104, 0.8582], ["O", 0.608, 0.3945, 0.7824], ["O", 0.0043, 0.2861, 0.7889], ["Er", 0.4334, 0.6742, 0.7556], ["Ga", 0.1949, 0.51, 0.9464], ["Ga", 0.0101, 0.2788, 0.6454], ["O", 0.2794, 0.5234, 0.9136], ["Ga", 0.5931, 0.9812, 0.8252], ["Ga", 0.282, 0.0592, 0.7499], ["N", 0.6773, 0.8521, 0.9599]]}, "definitions": "The barrier for holes is the channel's valence edge less the insulator's, and that for electrons is the insulator's conduction edge less the channel's. By our own rule, the glass's valence edge passes over one filled level for every 20 anions, which in oxides usually puts it 0.2 to 0.7 eV under the highest, and with nitrogen can put it further. Its conduction edge passes over up to as many empty levels that are spread over fewer than ten atoms.", "run_times": ["r²SCAN and HSE06 on the channel's crystal in our DFT code (4 atoms): 11 s on 16 vCPUs (Intel Xeon).", "melt, quench and vibrations of the glass with PET-MAD, 6 runs (123 atoms): 2,639 to 4,099 s each on 4 vCPUs (AMD EPYC).", "r²SCAN relaxation of the glass in our DFT code, 6 runs (123 atoms): 236 to 923 s each on 16 vCPUs (Intel Xeon).", "levels of the glass in our DFT code, once with HSE06 and twice with dielectric-dependent PBE0, 6 runs (123 atoms): 401 to 797 s each on 16 vCPUs (AMD EPYC, Intel Xeon).", "melt and quench of the insulator on the channel with PET-MAD, 10 runs (311 atoms): 807 to 2,038 s each on 16 vCPUs (AMD EPYC, Intel Xeon).", "r²SCAN relaxation of the stack in our DFT code, 10 runs (401 atoms): 485 to 1,051 s each on 16 vCPUs (AMD EPYC, Intel Xeon)."]}